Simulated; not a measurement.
{"formula": "Na5TaO5", "space_group": "C2/c", "property": "phonon spectrum", "method": {"name": "harmonic phonons by finite displacements in r²SCAN", "program": "Our DFT code for the forces and phonopy 4.13 for the interpolation, with our own scripts for the force constants and sums", "known_error": "In our tests of r²SCAN on insulators without moments, the highest optical frequency at Γ, without any longitudinal shift, was typically 1.3% from the measured one (91 crystals) and the entropy at 298 K 1.2% (62), with nine in ten within about 6 and 4%, but one soft polar mode was 30% too low."}, "notes": ["The force constants are from frozen waves at 6 distinct wavevectors, on a superlattice that is at least 11 Å across.", "The LO–TO splitting is from Born charges and ε∞ found by perturbation theory in our DFT code with r²SCAN.", "The sums over the modes are given whether or not the crystal survives to each temperature, and leave out anharmonicity and thermal expansion.", "An instability between the calculated wavevectors could be missed, as could a weak one to a uniform strain.", "The Debye temperature is that of a Debye spectrum with the same mean frequency, and can lie far from the usual one, which rests on the sound waves.", "The dispersion's lines are in the reciprocal axes of the conventional cell, and run from Γ up to the wave that doubles the primitive cell. A point with * is interpolated, which is least sure for the lowest branches, and can make a real mode imaginary. At ζ = 0 the longitudinal modes have their shift for that direction.", "Wavevectors q are in the reciprocal axes of the conventional cell. After ≡ comes the shortest equivalent one.", "The values leave out spin–orbit coupling.", "The remaining notes are on the crystal's structure and ground state.", "In a wide-gap oxide of Ti, V, Nb, Ta, Mo or W, the gap in r²SCAN is typically 0 to 15% below the measured edge of absorption, by our tests."], "values": {"has_imaginary_modes": false, "highest_frequency_cm-1": 766, "optical_frequencies_at_gamma_cm-1": [82, 88, 95, 117, 124, 124, 128, 132, 144, 150, 154, 155, 167, 174, 180, 188, 192, 193, 203, 214, 214, 218, 220, 224, 227, 227, 239, 245, 245, 264, 264, 269, 272, 278, 278, 278, 282, 302, 305, 308, 310, 331, 344, 346, 359, 370, 374, 392, 408, 408, 443, 472, 489, 489, 520, 541, 542, 603, 644, 656, 678, 761, 765], "frequencies_at_zone_boundary_cm-1": {"q = (0, 0, 1/2)": [53, 53, 55, 55, 78, 78, 110, 110, 132, 132, 144, 144, 152, 152, 168, 168, 171, 171, 184, 184, 200, 200, 210, 210, 220, 220, 228, 228, 238, 238, 247, 247, 266, 266, 272, 272, 276, 276, 281, 281, 302, 302, 309, 309, 340, 340, 358, 358, 374, 374, 409, 409, 443, 443, 481, 481, 525, 525, 541, 541, 650, 650, 682, 682, 763, 763], "q = (1/2, 1/2, 0)": [60, 71, 78, 92, 105, 115, 118, 126, 136, 138, 139, 152, 152, 162, 170, 170, 176, 179, 180, 186, 187, 195, 203, 204, 208, 214, 219, 228, 230, 236, 239, 245, 252, 253, 268, 272, 273, 277, 286, 287, 297, 303, 330, 331, 335, 343, 356, 356, 378, 394, 397, 424, 433, 436, 469, 470, 491, 539, 548, 564, 622, 641, 665, 708, 763, 765], "q = (1, 0, 0) ≡ (0, 1, 0)": [60, 71, 76, 87, 95, 112, 116, 130, 134, 135, 149, 156, 158, 161, 163, 168, 168, 168, 177, 183, 187, 190, 194, 196, 206, 209, 212, 216, 227, 244, 245, 250, 257, 261, 265, 273, 281, 283, 286, 289, 293, 303, 305, 317, 334, 337, 370, 371, 386, 394, 394, 398, 421, 442, 473, 476, 481, 520, 532, 561, 607, 654, 671, 725, 765, 766], "q = (1/2, 1/2, 1/2)": [65, 75, 86, 88, 109, 111, 112, 124, 129, 135, 138, 156, 159, 161, 168, 170, 175, 182, 186, 187, 191, 195, 198, 207, 209, 212, 219, 220, 229, 232, 240, 244, 254, 259, 260, 271, 273, 279, 286, 286, 293, 309, 324, 331, 340, 343, 353, 370, 385, 391, 394, 413, 428, 445, 469, 478, 499, 500, 554, 587, 605, 640, 667, 713, 764, 764], "q = (1, 0, 1/2) ≡ (0, 1, 1/2)": [68, 68, 80, 80, 116, 116, 127, 127, 130, 130, 142, 142, 160, 160, 162, 162, 175, 175, 188, 188, 190, 190, 191, 191, 203, 203, 218, 218, 225, 225, 246, 246, 260, 260, 275, 275, 280, 280, 289, 289, 302, 302, 307, 307, 347, 347, 349, 349, 386, 386, 414, 414, 429, 429, 473, 473, 498, 498, 552, 552, 619, 619, 707, 707, 765, 765]}, "dispersion_cm-1": {"(ζ, 0, 0)": {"ζ = 0": [0, 0, 0, 82, 88, 95, 117, 124, 124, 128, 135, 144, 154, 154, 155, 167, 174, 180, 190, 192, 193, 203, 214, 214, 218, 220, 224, 227, 228, 243, 245, 245, 264, 267, 269, 272, 278, 278, 278, 282, 302, 305, 308, 317, 332, 344, 346, 370, 374, 390, 395, 408, 443, 446, 472, 489, 520, 541, 541, 557, 644, 656, 664, 678, 761, 765], "ζ = 1/2*": [76, 86, 89, 94, 102, 107, 118, 123, 129, 133, 138, 143, 148, 160, 169, 171, 173, 182, 183, 184, 186, 201, 205, 205, 212, 216, 221, 223, 223, 237, 241, 248, 253, 258, 263, 270, 277, 280, 282, 286, 297, 315, 326, 331, 336, 336, 354, 356, 380, 394, 397, 425, 433, 437, 467, 475, 488, 530, 556, 566, 625, 645, 671, 698, 762, 764], "ζ = 1": [60, 71, 76, 87, 95, 112, 116, 130, 134, 135, 149, 156, 158, 161, 163, 168, 168, 168, 177, 183, 187, 190, 194, 196, 206, 209, 212, 216, 227, 244, 245, 250, 257, 261, 265, 273, 281, 283, 286, 289, 293, 303, 305, 317, 334, 337, 370, 371, 386, 394, 394, 398, 421, 442, 473, 476, 481, 520, 532, 561, 607, 654, 671, 725, 765, 766]}, "(0, ζ, 0)": {"ζ = 0": [0, 0, 0, 82, 88, 95, 117, 124, 124, 128, 132, 144, 150, 154, 160, 174, 180, 181, 188, 192, 198, 203, 214, 216, 218, 220, 225, 227, 227, 239, 245, 245, 264, 269, 271, 272, 278, 278, 278, 282, 302, 305, 308, 310, 331, 344, 359, 370, 374, 392, 397, 408, 408, 443, 472, 489, 492, 520, 541, 542, 603, 644, 678, 728, 764, 765], "ζ = 1/2*": [40, 50, 67, 79, 94, 97, 102, 120, 133, 135, 145, 147, 152, 163, 163, 169, 171, 178, 183, 192, 192, 196, 197, 205, 212, 217, 222, 224, 232, 240, 242, 244, 263, 263, 272, 272, 278, 280, 285, 285, 294, 305, 309, 311, 333, 342, 363, 368, 380, 396, 397, 404, 412, 443, 473, 483, 484, 526, 527, 554, 605, 659, 666, 726, 764, 766], "ζ = 1": [60, 71, 76, 87, 95, 112, 116, 130, 134, 135, 149, 156, 158, 161, 163, 168, 168, 168, 177, 183, 187, 190, 194, 196, 206, 209, 212, 216, 227, 244, 245, 250, 257, 261, 265, 273, 281, 283, 286, 289, 293, 303, 305, 317, 334, 337, 370, 371, 386, 394, 394, 398, 421, 442, 473, 476, 481, 520, 532, 561, 607, 654, 671, 725, 765, 766]}, "(0, 0, ζ)": {"ζ = 0": [0, 0, 0, 82, 88, 95, 117, 124, 124, 128, 132, 144, 151, 154, 155, 167, 174, 180, 191, 192, 193, 203, 214, 216, 218, 220, 224, 227, 227, 239, 245, 245, 264, 269, 272, 272, 278, 278, 278, 284, 302, 305, 308, 314, 331, 344, 346, 370, 373, 374, 408, 408, 443, 445, 472, 489, 520, 529, 541, 541, 644, 656, 678, 683, 761, 765], "ζ = 1/4*": [27, 28, 43, 74, 80, 91, 110, 119, 127, 133, 137, 146, 151, 157, 157, 165, 174, 176, 186, 190, 197, 199, 213, 214, 218, 220, 222, 231, 234, 235, 246, 249, 261, 270, 270, 273, 277, 277, 279, 284, 303, 304, 304, 313, 335, 342, 351, 366, 373, 374, 408, 409, 443, 444, 475, 486, 522, 528, 541, 541, 646, 654, 679, 683, 761, 764], "ζ = 1/2": [53, 53, 55, 55, 78, 78, 110, 110, 132, 132, 144, 144, 152, 152, 168, 168, 171, 171, 184, 184, 200, 200, 210, 210, 220, 220, 228, 228, 238, 238, 247, 247, 266, 266, 272, 272, 276, 276, 281, 281, 302, 302, 309, 309, 340, 340, 358, 358, 374, 374, 409, 409, 443, 443, 481, 481, 525, 525, 541, 541, 650, 650, 682, 682, 763, 763]}}, "density_of_states": {"bin_width_cm-1": 40, "percent_of_modes": [0, 4, 7, 10, 13, 11, 11, 9, 6, 5, 4, 4, 3, 3, 1, 2, 2, 2, 0, 3]}, "mean_frequency_cm-1": 300, "mean_frequency_by_element_cm-1": {"Na": 214, "Ta": 182, "O": 409}, "debye_temperature_of_the_mean_frequency_K": 575, "widest_gap_cm-1": 32, "branch_groups": [{"branches": 54, "range_cm-1": [0, 447], "kinetic_energy_percent": {"Na": 55, "O": 35, "Ta": 10}}, {"branches": 10, "range_cm-1": [466, 728], "kinetic_energy_percent": {"O": 93}}, {"branches": 2, "range_cm-1": [760, 766], "kinetic_energy_percent": {"O": 99}}], "zero_point_energy_meV_per_atom": 55.7, "vibrational_free_energy_meV_per_atom": {"50 K": 56, "100 K": 54, "200 K": 43, "298 K": 24, "600 K": -73, "1000 K": -259}, "vibrational_entropy_J_per_K_mol_atoms": {"50 K": 1.4, "100 K": 5.6, "200 K": 15.0, "298 K": 22.5, "600 K": 38.2, "1000 K": 50.5}, "isochoric_heat_capacity_J_per_K_mol_atoms": {"50 K": 3.2, "100 K": 9.6, "200 K": 17.2, "298 K": 20.5, "600 K": 23.6, "1000 K": 24.4}, "isochoric_specific_heat_at_298_K_J_per_g_K": 0.6, "mean_on_site_force_constant_N_per_m": {"Na": 69, "Ta": 642, "O": 190}, "rms_displacement_along_one_axis_at_298_K_Å": {"Na": 0.11, "Ta": 0.072, "O": 0.1}, "rms_displacement_along_one_axis_at_0_K_Å": {"Na": 0.063, "Ta": 0.029, "O": 0.06}, "rms_displacement_by_axis_at_298_K_Å": {"Na": {"a": 0.106, "b": 0.118, "c": 0.104}, "Ta": {"a": 0.069, "b": 0.074, "c": 0.073}, "O": {"a": 0.092, "b": 0.113, "c": 0.095}}}, "structure": {"cell": {"a": 6.264, "b": 10.199, "c": 9.984, "beta": 106.72}, "sites": [["Na", "4e", 0, 0.1699, 0.25], ["Na", "8f", 0.166, 0.3413, 0.0786], ["Na", "8f", 0.1705, 0.1147, 0.5492], ["Ta", "4e", 0, 0.5922, 0.25], ["O", "4e", 0, 0.4067, 0.25], ["O", "8f", 0.1318, 0.3286, 0.6182], ["O", "8f", 0.2033, 0.1068, 0.1047]], "relaxed_in": "r²SCAN", "starting_structure": "a calculated one from the Materials Project"}, "ground_state": {"method": "r²SCAN", "program": "our DFT code", "energy_above_hull_meV_per_atom": 0, "magnetic_order": "none"}, "notes_on_the_results": {"notes": ["The optical frequencies at Γ are without the shift of the longitudinal modes, which takes none above the highest.", "The zone's boundary is listed only where a wave doubles the cell. The softest mode there has 52% of its kinetic energy on Ta, 27% on Na and 21% on O.", "The remaining notes are on the crystal's structure and ground state.", "An estimate puts this formula's other structure higher. It rests on a stored DFT result in ABINIT's r²SCAN, shifted by a fit to the scale of our DFT code's r²SCAN. Only the shift depends on a structure that a learned potential relaxed."]}, "run_times": {"this_property": ["Our DFT code, r²SCAN single point (22 atoms, 64 k-points): 20 s on 4 vCPUs (AMD EPYC).", "Our DFT code, r²SCAN single point, 157 runs: from 5 s (22 atoms, 64 k-points) to 27 s (44 atoms, 32 k-points) on 16 vCPUs (AMD EPYC), summing to 47 min.", "Our DFT code, r²SCAN DFPT permittivity and Born charges with their ground state (22 atoms, 45 k-points, further k-points of its own for the field's response): 19 s on 16 vCPUs (AMD EPYC).", "phonopy, phonon spectrum and thermal properties from given force constants (22 atoms): 7 s on 4 vCPUs (AMD EPYC).", "phonopy, phonon density of states from given force constants (22 atoms): 3 s on 4 vCPUs (AMD EPYC).", "phonopy, phonon dispersion from given force constants (22 atoms): 2 s on 4 vCPUs (AMD EPYC).", "Together these used 13 vCPU-hours."]}}